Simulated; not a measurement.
{"formula": "PuVBr6", "space_group": "C2/m", "property": "magnetic ground state among collinear orders", "method": {"name": "r²SCAN+U+rVV10 (U = 1 eV on V)", "program": "dft", "known_error": "On oxides and halides with a U in our tests, it told rightly whether a magnet has a net moment or is an antiferromagnet in 158 of 184, missed measured ordered moments by 0.3 μB on average, and gave an order to 10 of 11 that really have none."}, "notes": ["The moments are spins alone, and a site's is that within a sphere whose radius is about 0.4 of its atom's shortest bond.", "A label such as Br1 counts that element's sites, in the structure's order.", "The values with spin–orbit coupling rest on a further run, with no atom moved and the spins started along c. All the others leave it out. A small change in an actinide's spin doesn't show that the coupling matters little.", "The polarisation is averaged over about 0.1 eV.", "A partly filled 5f shell has several states in r²SCAN, and a calculation can end in one that is up to 0.1 eV per atom above the lowest, with another gap and another ranking of the magnetic orders.", "The moments on plutonium are the spins alone, without the orbital moment, which opposes the spin and is usually as large or larger. The real moments on plutonium, and their order, may be quite different, or they may vanish. With five 5f electrons plutonium's real moment is about 1 μB at most, and with six it is zero, so a larger spin here doesn't mean a larger real moment.", "The ground state's two gaps alone don't show whether spin–orbit coupling has inverted the bands."], "caution": "Some of these results are doubtful; see the notes after them.", "structure": {"cell": {"a": 6.702, "b": 11.525, "c": 6.622, "beta": 107.8}, "sites": [["Pu", "2a", 0, 0, 0], ["V", "2d", 0, 0.5, 0.5], ["Br", "4i", 0.2488, 0, 0.7344], ["Br", "8j", 0.2247, 0.3398, 0.7389]], "relaxed_in": "r²SCAN+U+rVV10 (U = 1 eV on V)", "starting_structure": "a calculated one from the Alexandria database"}, "values": {"magnetic_order": "ferromagnetic", "kind_of_order_is_decided_in_this_method": false, "net_moment_μB_per_formula_unit": 7.0, "magnetisation_T": 0.34, "site_moments_μB": {"Pu": 4.37, "V": 2.31, "Br1": -0.04, "Br2": -0.05}, "spin_polarisation_at_fermi_level_percent": 100, "whole_band_gap_of_the_insulating_spin_eV": 2.88, "with_spin_orbit": {"sizes_of_spin_moments_μB": {"Pu": 4.09, "V": 2.37}, "net_spin_moment_μB_per_formula_unit": 6.87}, "without_it_on_the_same_k_points": {"sizes_of_spin_moments_μB": {"Pu": 4.37, "V": 2.31}, "net_spin_moment_μB_per_formula_unit": 7.0}, "list_of_orders": [{"order": "parallel spins", "energy_meV_per_magnetic_atom": 0}, {"order": "spins opposed in none of the Pu–V pairs at 3.93 Å, none at 5.38 Å, none of the Pu–Pu pairs at 6.62 Å and all of the Pu–V pairs at 6.65 Å", "energy_meV_per_magnetic_atom": 1.9}, {"order": "spins opposed in none of the Pu–V pairs at 3.93 Å, all at 5.38 Å, all of the Pu–Pu pairs at 6.62 Å and half of the Pu–V pairs at 6.65 Å", "energy_meV_per_magnetic_atom": 7.6}, {"order": "Pu opposed to V (spins opposed in all of the Pu–V pairs at 3.93 Å, all at 5.38 Å, none of the Pu–Pu pairs at 6.62 Å and all of the Pu–V pairs at 6.65 Å)", "energy_meV_per_magnetic_atom": 51}]}, "ground_state": {"method": "r²SCAN+U+rVV10", "program": "dft", "energy_above_hull_meV_per_atom": 73}, "notes_on_the_results": {"notes": ["By their coarse meshes of k-points, the list's energies can be several meV off.", "The magnetic order is undecided, since the lowest states are too close to rank with confidence. One of them has opposed spins and no net moment, and the values are for another. The pairs that Br bridges at over 140° are Pu–Br–V at 5.38 Å (177°).", "This is the lowest state found from 15 collinear starts. The list's distances and energies, per Pu or V atom, are from rougher runs with fewer k-points, on the structure relaxed from parallel spins. With the full k-points, and relaxed only where that promised a gain, the best other state lies 2.0 meV per Pu or V atom higher. The list leaves out further states, from +24 up.", "The electrons with a U may settle in several states, and this is the lowest that a search found in this cell.", "It is a half-metal, with its gap in the minority spin. r²SCAN puts the filled 5f levels of plutonium too high and the empty ones too low, which can close a gap, and then makes its magnetic order and spin polarisation unreliable.", "The crystal comes out as a metal with its U, which suits insulators: a U favours moments, and an order of charges or orbitals that would open a gap can be missed."]}}